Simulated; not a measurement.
{"formula": "LaMgPd4", "space_group": "F-43m", "property": "orbital make-up of the electronic states", "method": {"name": "r²SCAN, with Löwdin's projections of the states", "program": "our DFT code", "known_error": "In our tests on 61 crystals, our DFT code and VASP agreed within 0.05 eV on a centre and 1 point on a share nine times in ten, but another choice of orbitals often changes a share by 10 to 60% of itself, and typically moves a centre by 0.1 eV, or by 0.3 for an early metal's d and 0.7 for a metal's p."}, "notes": ["Our DFT code projects the states on free atoms' orbitals, made orthogonal by Löwdin's method, and our own script averages over energy, so counts and shares are approximate.", "A shell's centre is the mean energy of the middle 80% of its filled states, over all its element's atoms, and its marks are the means around their 10% and 90% points. Its count includes its share of the bonds, so a formally empty shell has one too.", "Energies are from the Fermi level, and states are counted down to −12 eV, or −17 for La 5d. A shell may have gaps between its marks, so its centre is a mean and needn't be a level. Weight in a distant band can pull a mark far out, and the centre too.", "Densities of states are of both spins, and are converged to about 5%, except beside narrow peaks and in dips. Those at the Fermi level are averaged over about 0.1 eV, so beside a steep edge they take in its tail.", "The rest of the states lies in shells that aren't named, such as most elements' outer s, or in no orbital, as between the atoms. Most metals' empty p shells aren't projected on, so their neighbours' counts and shares take in part of that weight.", "The d shell of La is wide enough to take in part of the neighbours' states, so its weight in the filled states and at the Fermi level can be too high.", "The f shell of La is empty in the free atom, so its count is mixed in from other states, and its weight in the filled states and at the Fermi level depends much on the projection."], "structure": {"cell": {"a": 7.646}, "sites": [["La", "4a", 0, 0, 0], ["Mg", "4c", 0.25, 0.25, 0.25], ["Pd", "16e", 0.6241, 0.6241, 0.6241]], "relaxed_in": "r²SCAN", "starting_structure": "a calculated one from the Alexandria database"}, "values": {"filled_shells": {"La 5d": {"electrons_per_atom": 2.4, "centre_eV": -2.44, "lower_mark_eV": -4.5, "upper_mark_eV": -0.4}, "La 4f": {"electrons_per_atom": 0.2, "centre_eV": -2.16, "lower_mark_eV": -4.0, "upper_mark_eV": -0.4}, "Pd 4d": {"electrons_per_atom": 9.3, "centre_eV": -2.73, "lower_mark_eV": -4.4, "upper_mark_eV": -1.1}}, "states_at_the_fermi_level_per_eV_per_atom": 0.45, "mean_states_per_eV_per_atom_in_ranges_from_the_fermi_level": {"−1.5 to 0 eV": 0.8, "−0.3 to 0 eV": 0.67, "0 to 0.3 eV": 0.3, "0 to 1.5 eV": 0.4}, "shares_at_the_fermi_level_percent": {"Pd 4d": 67, "La 5d": 13, "La 4f": 2, "the rest": 19}, "states_at_the_fermi_level_per_eV_per_atom_of_its_element": {"La 5d": 0.34, "La 4f": 0.041, "Pd 4d": 0.45}}, "ground_state": {"method": "r²SCAN", "program": "our DFT code", "energy_above_hull_meV_per_atom": 86, "magnetic_order": "none"}, "notes_on_the_results": {"notes": ["Within 1.5 eV of the Fermi level the density of states, per eV and atom and averaged over about 0.1 eV, is highest (1.47) at the lower end of that range. Within 1.5 eV of the Fermi level it is lowest (0.19) at +0.30 eV."]}, "run_times": {"this_property": ["Our DFT code, r²SCAN single point with density of states (6 atoms, 8×8×8 k-mesh, 15×15×15 k-mesh for the density of states): 63 s on 4 vCPUs (Intel Xeon)."]}}